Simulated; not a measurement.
{"formula": "VPt12Sn3", "space_group": "P4/mmm", "property": "plasma frequency and Fermi velocity", "method": {"name": "r²SCAN", "program": "The DFT code and BoltzTraP2 26.3.1", "known_error": "In our tests on 28 metals, its plasma frequencies missed the measured ones by 13% in the median and were mostly too high, most of all in the magnets Fe and FeSn, at 1.7 and 2.6 times the measured."}, "notes": ["BoltzTraP2 interpolated the bands from 546 irreducible k-points. The sums over the Fermi surface are at 300 K, without spin–orbit coupling. The plasma frequency is Drude's, unscreened. All electrons are taken to have one mean free path λ, which isn't calculated. Correlations that make electrons heavier are left out.", "These are the figures of the magnetic order that is given, and can change much with that order.", "The remaining notes are on the crystal's structure and ground state.", "r²SCAN can give a metal moments that are too large, or that the real one lacks, and can choose the wrong order."], "caution": "The crystal's structure or ground state is in some doubt; see the notes after the results.", "values": {"plasma_frequency_eV": 2.37, "rms_fermi_velocity_1e5_m_per_s": 2.95, "resistivity_times_mean_free_path_1e-16_ohm_m2": 28.2, "lowest_plasma_frequency_eV": 1.74, "highest_plasma_frequency_eV": 2.62, "resistivity_times_mean_free_path_along_best_axis_1e-16_ohm_m2": 23.7, "resistivity_times_mean_free_path_along_worst_axis_1e-16_ohm_m2": 45.9, "spin_polarisation_of_current_percent": 20}, "structure": {"cell": {"a": 3.99, "c": 16.015}, "sites": [["V", "1a", 0, 0, 0], ["Pt", "1c", 0.5, 0.5, 0], ["Pt", "1d", 0.5, 0.5, 0.5], ["Pt", "2h", 0.5, 0.5, 0.2458], ["Pt", "4i", 0, 0.5, 0.1171], ["Pt", "4i", 0, 0.5, 0.3729], ["Sn", "1b", 0, 0, 0.5], ["Sn", "2g", 0, 0, 0.2458]], "relaxed_in": "r²SCAN", "starting_structure": "a calculated one from the Alexandria database"}, "ground_state": {"method": "r²SCAN", "program": "dft", "energy_above_hull_meV_per_atom": 4, "magnetic_order": "ferromagnetic", "kind_of_order_is_decided_in_this_method": false}, "notes_on_the_results": {"notes": ["The plasma frequency is 2.62 eV in the ab plane and 1.74 along c, with a root mean square of 2.37.", "The resistivity times λ is 23.7 × 10⁻¹⁶ Ω m² in the ab plane and 45.9 along c, with a harmonic mean of 28.2.", "The mean plasma frequency is 1.83 eV for the majority spin and 1.49 eV for the minority spin, which add in squares. In these sums the two spins have 0.23 and 0.16 states per eV and atom, with root-mean-square velocities of 2.99 and 2.90 × 10⁵ m/s. With one relaxation time, the current's spin polarisation is 20%, in favour of the majority spin.", "The remaining notes are on the crystal's structure and ground state.", "The magnetic order is undecided, since the lowest states are too close to rank with confidence."]}, "run_times": {"this_property": ["r²SCAN single point with band energies, 8 runs (16 atoms, 1,152 k-points, spin-polarised): from 42 s (bands at 40 k-points) to 6.6 min (bands at 320 k-points) on 16 vCPUs, summing to 22 min.", "BoltzTraP2, band interpolation and Boltzmann transport, 4 runs (16 atoms, 22 bands): from 3 s (40 irreducible k-points) to 6 s (546 irreducible k-points) on 4 vCPUs (AMD EPYC), summing to 17 s.", "Together these used 5.9 vCPU-hours."]}}